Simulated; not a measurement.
{"material": "amorphous Sc₀.₉B₀.₁O₁.₅ on GaSb", "family": "amorphous insulators on silicon, germanium and other cubic channels", "design": {"channel": "GaSb", "host": "Sc", "guest": "B", "share": 0.1, "nitrogen": 0}, "what": "one cell of amorphous Sc₀.₉B₀.₁O₁.₅", "formula": "Sc38B4O63", "method": "Quenched from the melt with the learned potential PET-MAD, which also gave the vibrations, and relaxed with its cell in r²SCAN (our DFT code). The gap with vibrations is from one snapshot, so its difference from the gap at rest is noisy. A gap is at Γ. It passes over one filled level for every 20 anions, and up to as many empty ones that are spread over fewer than ten atoms. Our DFT code is version 0.2.0, and VASP is version 6.6.1, in our patched build r10. PET-MAD gives forces in two ways, as the gradient of its energy and by a quicker direct prediction, which needn't agree with it. This cell was quenched with the gradient, and the glasses in the method's own check against measurements with the direct forces. The optical permittivity is from r²SCAN in VASP.", "check_against_measurements": {"summary": "This method failed its check, against internal photoemission from one group on 12 channels and photoemission from seven groups on silicon. Between channels, a change in the insulator's conduction edge over the channel's valence edge was 0.68 eV off (root mean square), where 0.5 was allowed and predicting no change gives 0.70. A change of insulator was 0.69 eV off for electrons, against 0.64, and 0.87 for holes, against 0.92. Without silica, both were about twice as far off as predicting no change. Against internal photoemission, the conduction edges of insulators other than silica lay 0.5 eV too low on silicon, on average, and 0.5 eV too high on germanium. Barriers for holes were 0.7 eV too high on average, and Al₂O₃'s and HfO₂'s on silicon 0.9 to 2.3 eV too high. Nine of the alloy channels weren't compared, SiGe among them. The channel's gap, which the barrier for electrons subtracts, is unchecked, as are the density, the permittivity and the bonds.", "properties": {}}, "caveats": ["By our own rule, a cell is partly crystallised if its cations' strongest Bragg peak is over half a perfect crystal's. Glassy ones have 0.15 to 0.4 of it, and some lie between.", "The hybrid's gaps of these glasses can miss those of real films by about 2 eV either way. Silica's is 9.9 eV against a measured 8.9 (Afanas'ev and Stesmans, 2000)."], "quench_ps": 13.8, "partly_crystallised": false, "density_g_cm3": 3.441, "optical_permittivity_zz": 3.903, "gap_ev": {"r2scan": 4.534, "hse06": 5.76, "dielectric_dependent_pbe0": 6.583, "dielectric_dependent_pbe0_with_vibrations": 6.11}, "cations": {"B": {"anions_around": 3.0, "median_bond_angstrom": 1.372}, "Sc": {"anions_around": 5.632, "median_bond_angstrom": 2.093}}, "largest_force_left_ev_angstrom": 0.044, "structure_from_learned_potential": {"lattice_angstrom": [[11.005, 0.0, 0.0], [0.0, 11.005, 0.0], [0.0, 0.0, 11.005]], "sites_fractional": [["O", 0.0567, 0.9628, 0.8889], ["B", 0.4636, 0.5896, 0.8529], ["Sc", 0.6893, 0.9107, 0.5194], ["Sc", 0.1791, 0.3127, 0.9309], ["Sc", 0.1217, 0.5494, 0.6592], ["Sc", 0.6555, 0.3885, 0.5205], ["O", 0.0591, 0.7822, 0.3252], ["O", 0.7325, 0.2973, 0.6664], ["O", 0.4982, 0.6632, 0.1914], ["O", 0.3171, 0.1507, 0.5781], ["O", 0.9171, 0.0698, 0.4009], ["O", 0.7308, 0.0564, 0.626], ["Sc", 0.9949, 0.1314, 0.8318], ["Sc", 0.8381, 0.1846, 0.5508], ["O", 0.2965, 0.8106, 0.2539], ["Sc", 0.4721, 0.0071, 0.6955], ["B", 0.3485, 0.4659, 0.5016], ["Sc", 0.4456, 0.5171, 0.2828], ["B", 0.5698, 0.1077, 0.4493], ["Sc", 0.3887, 0.7797, 0.0822], ["O", 0.5878, 0.995, 0.8584], ["O", 0.8681, 0.5851, 0.379], ["O", 0.4843, 0.1785, 0.0945], ["O", 0.3562, 0.9625, 0.0216], ["O", 0.6731, 0.2718, 0.9386], ["Sc", 0.3017, 0.2183, 0.4085], ["Sc", 0.8317, 0.6239, 0.5483], ["O", 0.9657, 0.8243, 0.0904], ["O", 0.9719, 0.5531, 0.1611], ["Sc", 0.9007, 0.7091, 0.2405], ["O", 0.9782, 0.332, 0.2413], ["O", 0.7416, 0.6661, 0.1574], ["Sc", 0.1343, 0.4321, 0.2119], ["O", 0.1816, 0.4531, 0.0457], ["O", 0.3914, 0.5812, 0.4745], ["Sc", 0.4219, 0.9133, 0.3636], ["O", 0.4959, 0.1845, 0.7479], ["Sc", 0.8292, 0.2516, 0.0356], ["Sc", 0.6061, 0.595, 0.059], ["O", 0.28, 0.4347, 0.6012], ["O", 0.9382, 0.5305, 0.669], ["O", 0.9197, 0.1016, 0.1311], ["O", 0.8133, 0.3382, 0.4493], ["Sc", 0.6812, 0.1674, 0.7841], ["Sc", 0.0503, 0.1668, 0.2781], ["O", 0.8361, 0.4536, 0.0186], ["O", 0.14, 0.7, 0.7801], ["O", 0.1875, 0.174, 0.7774], ["O", 0.1538, 0.0253, 0.2226], ["Sc", 0.1387, 0.1104, 0.5971], ["Sc", 0.8263, 0.4222, 0.2936], ["O", 0.835, 0.8289, 0.8775], ["O", 0.8294, 0.1041, 0.8976], ["O", 0.5762, 0.798, 0.4116], ["Sc", 0.3021, 0.1153, 0.1512], ["Sc", 0.9347, 0.4488, 0.8333], ["O", 0.1928, 0.7575, 0.0239], ["Sc", 0.6446, 0.8043, 0.2352], ["Sc", 0.2025, 0.5951, 0.9342], ["O", 0.5103, 0.4219, 0.1322], ["O", 0.8439, 0.8063, 0.553], ["O", 0.2541, 0.5499, 0.2815], ["Sc", 0.5067, 0.3343, 0.97], ["O", 0.5588, 0.2302, 0.4519], ["O", 0.3807, 0.6245, 0.9443], ["O", 0.1245, 0.1977, 0.4436], ["O", 0.3425, 0.8129, 0.5067], ["O", 0.9767, 0.5957, 0.9477], ["O", 0.7117, 0.9659, 0.112], ["O", 0.6201, 0.4369, 0.3357], ["Sc", 0.3421, 0.2733, 0.7102], ["Sc", 0.9671, 0.8913, 0.4473], ["Sc", 0.2342, 0.0139, 0.8942], ["Sc", 0.6582, 0.8289, 0.8379], ["O", 0.7379, 0.2479, 0.2032], ["O", 0.5575, 0.5139, 0.8932], ["O", 0.5882, 0.8386, 0.6643], ["O", 0.6584, 0.5712, 0.5685], ["O", 0.3887, 0.0918, 0.3172], ["O", 0.2224, 0.2668, 0.2363], ["O", 0.3832, 0.3822, 0.4165], ["O", 0.5108, 0.0191, 0.5155], ["O", 0.9811, 0.2907, 0.9183], ["Sc", 0.2151, 0.8166, 0.6418], ["Sc", 0.5711, 0.275, 0.2511], ["B", 0.9258, 0.536, 0.0481], ["Sc", 0.5419, 0.0097, 0.0423], ["O", 0.5001, 0.9043, 0.1914], ["O", 0.653, 0.0562, 0.3712], ["O", 0.4516, 0.6304, 0.7377], ["O", 0.8121, 0.8642, 0.3151], ["O", 0.1389, 0.6764, 0.538], ["O", 0.57, 0.7678, 0.9842], ["Sc", 0.1325, 0.8578, 0.1728], ["Sc", 0.2351, 0.6972, 0.3874], ["O", 0.1213, 0.4535, 0.8132], ["O", 0.0986, 0.9351, 0.5706], ["Sc", 0.7953, 0.054, 0.2584], ["Sc", 0.8632, 0.962, 0.0124], ["Sc", 0.0132, 0.7807, 0.9078], ["Sc", 0.5107, 0.6917, 0.5735], ["O", 0.1971, 0.1519, 0.0079], ["O", 0.3507, 0.3458, 0.8774], ["O", 0.9748, 0.1694, 0.6615], ["O", 0.314, 0.9368, 0.7472]]}, "structure_after_r2scan": {"lattice_angstrom": [[10.992, 0.022, -0.34], [0.022, 10.99, 0.087], [-0.34, 0.087, 11.036]], "sites_fractional": [["O", 0.0609, 0.979, 0.8966], ["B", 0.4453, 0.6417, 0.8354], ["Sc", 0.6968, 0.9025, 0.5542], ["Sc", 0.188, 0.3222, 0.9113], ["Sc", 0.1057, 0.5625, 0.6519], ["Sc", 0.6159, 0.3884, 0.5112], ["O", 0.0627, 0.7798, 0.3153], ["O", 0.6956, 0.28, 0.6526], ["O", 0.4826, 0.6486, 0.1854], ["O", 0.3286, 0.1298, 0.5909], ["O", 0.9535, 0.0245, 0.3871], ["O", 0.7447, 0.0448, 0.6555], ["Sc", 0.9885, 0.1344, 0.8076], ["Sc", 0.8085, 0.1864, 0.551], ["O", 0.2976, 0.8105, 0.2602], ["Sc", 0.4614, 0.0107, 0.6932], ["B", 0.3397, 0.465, 0.5386], ["Sc", 0.4085, 0.4899, 0.2406], ["B", 0.5883, 0.1014, 0.4408], ["Sc", 0.3804, 0.7816, 0.0885], ["O", 0.5879, 0.9914, 0.8606], ["O", 0.8694, 0.5864, 0.3737], ["O", 0.5094, 0.1607, 0.115], ["O", 0.3534, 0.9639, 0.0407], ["O", 0.6597, 0.2706, 0.938], ["Sc", 0.3392, 0.2139, 0.4197], ["Sc", 0.8123, 0.6125, 0.5371], ["O", 0.9658, 0.8301, 0.0892], ["O", 0.9667, 0.5384, 0.1573], ["Sc", 0.8984, 0.705, 0.2256], ["O", 0.0072, 0.3207, 0.2627], ["O", 0.7282, 0.6496, 0.1451], ["Sc", 0.1466, 0.4204, 0.209], ["O", 0.1932, 0.4494, 0.043], ["O", 0.3705, 0.5707, 0.4835], ["Sc", 0.4254, 0.9025, 0.3731], ["O", 0.4798, 0.1798, 0.7786], ["Sc", 0.825, 0.2612, 0.0278], ["Sc", 0.5823, 0.5937, 0.0428], ["O", 0.2326, 0.44, 0.5901], ["O", 0.9268, 0.5272, 0.6605], ["O", 0.9024, 0.1101, 0.1454], ["O", 0.7835, 0.3422, 0.4426], ["Sc", 0.6728, 0.1575, 0.7929], ["Sc", 0.0458, 0.1399, 0.2806], ["O", 0.8455, 0.4525, 0.9894], ["O", 0.1282, 0.7102, 0.7821], ["O", 0.1801, 0.177, 0.7725], ["O", 0.1535, 0.0474, 0.1744], ["Sc", 0.1381, 0.1121, 0.5828], ["Sc", 0.8592, 0.4156, 0.2992], ["O", 0.8302, 0.836, 0.8793], ["O", 0.8337, 0.1187, 0.8958], ["O", 0.58, 0.7823, 0.4324], ["Sc", 0.3267, 0.1176, 0.1574], ["Sc", 0.9403, 0.4534, 0.8286], ["O", 0.1913, 0.7583, 0.0282], ["Sc", 0.6308, 0.7609, 0.2577], ["Sc", 0.1997, 0.5992, 0.9327], ["O", 0.5064, 0.4188, 0.0929], ["O", 0.8463, 0.7909, 0.5591], ["O", 0.2366, 0.5543, 0.2802], ["Sc", 0.477, 0.2827, 0.9602], ["O", 0.5447, 0.2125, 0.407], ["O", 0.3842, 0.6331, 0.9432], ["O", 0.1581, 0.1904, 0.4246], ["O", 0.3463, 0.8098, 0.514], ["O", 0.9843, 0.6021, 0.9488], ["O", 0.7226, 0.9669, 0.1043], ["O", 0.5529, 0.4356, 0.3359], ["Sc", 0.3442, 0.2801, 0.699], ["Sc", 0.9921, 0.8523, 0.4693], ["Sc", 0.2429, 0.0298, 0.8972], ["Sc", 0.6479, 0.8158, 0.8525], ["O", 0.753, 0.3133, 0.1856], ["O", 0.5714, 0.6284, 0.8502], ["O", 0.5812, 0.8335, 0.6749], ["O", 0.6416, 0.5618, 0.5665], ["O", 0.3609, 0.0658, 0.3296], ["O", 0.3098, 0.3107, 0.2504], ["O", 0.4224, 0.3667, 0.5482], ["O", 0.531, 0.0166, 0.5094], ["O", 0.9946, 0.2891, 0.9057], ["Sc", 0.2337, 0.8091, 0.6606], ["Sc", 0.5863, 0.2945, 0.2269], ["B", 0.9291, 0.5334, 0.0379], ["Sc", 0.5503, 0.9836, 0.0479], ["O", 0.521, 0.9005, 0.2196], ["O", 0.7053, 0.0691, 0.4111], ["O", 0.3854, 0.6671, 0.7259], ["O", 0.8021, 0.8336, 0.3098], ["O", 0.1225, 0.7, 0.5355], ["O", 0.5505, 0.7973, 0.0077], ["Sc", 0.1349, 0.8654, 0.1695], ["Sc", 0.2314, 0.6957, 0.3912], ["O", 0.1195, 0.4698, 0.8098], ["O", 0.1098, 0.9346, 0.5895], ["Sc", 0.8019, 0.0108, 0.2688], ["Sc", 0.8662, 0.9747, 0.01], ["Sc", 0.0095, 0.7908, 0.9053], ["Sc", 0.5002, 0.6893, 0.5738], ["O", 0.292, 0.1901, 0.9896], ["O", 0.3532, 0.3762, 0.8497], ["O", 0.9719, 0.1778, 0.6334], ["O", 0.3206, 0.9367, 0.7676]]}, "run_times": ["r²SCAN and HSE06 on the channel's crystal in our DFT code (8 atoms): 64 s on 16 vCPUs (AMD EPYC).", "melt and quench of the insulator on the channel with PET-MAD, 10 runs (265 atoms): 1,085 to 3,326 s each on 16 vCPUs (AMD EPYC, Intel Xeon).", "r²SCAN relaxation of the stack in our DFT code, 10 runs (265 atoms): 311 to 919 s each on 16 vCPUs (AMD EPYC, Intel Xeon).", "melt, quench and vibrations of the glass with PET-MAD, on its energy's gradient, 6 runs (105 atoms): 2,030 to 2,257 s each on 4 vCPUs (Intel Xeon).", "r²SCAN relaxation of the glass in our DFT code, 6 runs (105 atoms): 123 to 347 s each on 16 vCPUs (AMD EPYC).", "levels of the glass in our DFT code, once with HSE06 and twice with dielectric-dependent PBE0, 6 runs (105 atoms): 211 to 444 s each on 16 vCPUs (AMD EPYC, Intel Xeon)."]}